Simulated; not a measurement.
{"formula": "CsRbBeI4", "space_group": "P2_1/m", "property": "band gap", "method": {"name": "HSE06, without phonons or spin–orbit coupling, but for the values that name the coupling", "program": "dft"}, "notes": ["The change that spin–orbit coupling makes to the gap is from HSE06 made self-consistent with it."], "values": {"band_gap_eV": 5.03, "gap_type": "direct", "valence_top_at": "Γ", "conduction_bottom_at": "Γ", "least_direct_gap_eV": 5.03, "band_gap_with_spin_orbit_eV": 4.76, "least_direct_gap_with_spin_orbit_eV": 4.76}, "structure": {"cell": {"a": 7.293, "b": 7.912, "c": 10.675, "beta": 110.71}, "sites": [["Cs", "2e", 0.1567, 0.25, 0.3972], ["Rb", "2e", 0.3046, 0.25, 0.9696], ["Be", "2e", 0.6651, 0.25, 0.7779], ["I", "2e", 0.8379, 0.25, 0.0223], ["I", "2e", 0.8934, 0.25, 0.66], ["I", "4f", 0.4615, 0.0008, 0.7196]], "relaxed_in": "r²SCAN+rVV10", "starting_structure": "a calculated one from the Alexandria database"}, "ground_state": {"method": "r²SCAN+rVV10", "program": "dft", "energy_above_hull_meV_per_atom": 0, "band_gap_eV": 4.61, "band_gap_with_spin_orbit_eV": 4.38, "magnetic_order": "none"}, "notes_on_the_results": {"on_the_method": {"known_error": "In our tests on ten ionic halides to which it gave 4 to 6 eV, HSE06 was 1.1 to 2.6 eV narrower than the measured band gap."}}, "run_times": {"this_property": ["HSE06 single point with band energies (14 atoms, 12 k-points, bands at 8 k-points): 23 s on 16 vCPUs (Intel Xeon).", "HSE06 single point (14 atoms, 12 k-points): 16 s on 16 vCPUs (Intel Xeon).", "HSE06+SOC single point (14 atoms, 12 k-points): 2.6 min on 16 vCPUs (Intel Xeon).", "Together these used 52 vCPU-minutes."]}}